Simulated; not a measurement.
{"formula": "CoS2", "space_group": "Pa-3", "property": "relaxed structure and ground state", "method": {"name": "OFR2", "program": "VASP 6.6.1", "in_general": "The crystal is relaxed with density functional theory in VASP, a plane-wave PAW code, using OFR2, a meta-GGA functional that takes the density's Laplacian in place of the orbitals' kinetic energy, with spin. DFT starts from a learned potential's guess (PET-MAD or PET-OMat) where that lies near the starting structure, and from the starting structure too where the guess goes far. A few collinear magnetic orders are tried wherever a moment survives, and the relaxation keeps the starting symmetry unless such an order lowers it. All this is at 0 K, for perfectly ordered crystals, without zero-point energy, spin–orbit coupling, a Hubbard U or long-range dispersion forces. VASP gives the energies, forces and stresses, and our own optimiser moves the atoms and the cell, with the stress corrected for the finite cutoff. In our tests 14 of 17 magnets with up to four atoms gave a result, for 4 to 38 core-hours each, and most larger ones hadn't after three hours on 16 CPUs. Its stress missed its energy's slope by enough to move the volumes of elemental H, Mn and Fe by 4 to 5%, and its forces on Zr were noisy by up to 0.08 eV/Å. Two elements that it doesn't take here converged in it to energies that seem too low by over 0.1 eV per atom, and a compound could do the same.", "caveats": ["The ground state's runs didn't search the filling of the open d or f shell, so a state of lower energy, perhaps with a gap, may have been missed.", "In our tests this functional took one or more elements, which it isn't run on, to energies that seem too low by over 0.1 eV per atom. A compound could do the same."]}, "structure": {"cell": {"a": 5.48}, "sites": [["Co", "4a", 0, 0, 0], ["S", "8c", 0.3875, 0.3875, 0.3875]], "relaxed_in": "OFR2", "starting_structure": "a measured one from the Crystallography Open Database", "before_relaxation": {"space_group": "Pa-3", "cell": {"a": 5.538}, "sites": [["Co", "4a", 0, 0, 0], ["S", "8c", 0.3899, 0.3899, 0.3899]]}}, "values": {"volume_Å3_per_atom": 13.71, "density_g_per_cm3": 4.97, "formation_energy_eV_per_atom": -0.49, "band_gap_eV": 0.0, "magnetic_order": "ferromagnetic", "net_spin_moment_μB_per_formula_unit": 1.0, "largest_atomic_spin_moment_μB": 0.94}, "measured": ["Measured at an unlisted temperature: a = 5.538 Å (Nowack et al., Acta Crystallographica B, 1991; COD 9007682). The relaxed volume is 3.1% smaller. In the measured cell, the relaxed fractional coordinates put every atom within 0.03 Å of its measured place."], "notes_on_the_results": {"notes": ["Relaxed CoS₂: space group Pa-3, 12 atoms in the primitive cell, 13.71 Å³ per atom, 4.97 g/cm³", "Neighbours: Co has 6 S at 2.30 Å [CoS₆ octahedron, angles 86 to 94°]. S has 1 S at 2.14 Å and 3 Co at 2.30 Å. The shortest Co–Co distance is 3.87 Å.", "Formation energy: −0.490 eV per atom, from ferromagnetic hcp Co (space group P6_3/mmc) and orthorhombic S₈ (space group Fddd).", "Magnetism: ferromagnetic, with a net moment of 1.00 μB per formula unit (μ₀M = 0.283 T). The moments within atomic spheres, whose radii are about 0.4 of each atom's shortest bond and so grow with it, are Co 0.94 μB.", "This is the lowest state found from 13 collinear starts. On the structure relaxed from parallel spins, rougher runs with fewer k-points give the states these energies in meV per Co, by the share of Co–Co pairs that are opposed: parallel, 0; 1/4 at 3.87 Å and half at 5.48 Å, +45; 1/3 at 3.87 Å and 1/3 at 5.48 Å, +50; half at 3.87 Å and 2/3 at 5.48 Å, +78. With each relaxed and with the full k-points, the best other state of short period (2/3 at 3.87 Å and none at 5.48 Å) lies 72 meV per Co higher. An order that turns over less often, as with two layers up and two down, or unevenly, as with one spin in four, lies closer to parallel spins, at +45 meV per Co in the rougher runs, but isn't counted as the best other state. At least one more order whose period is longer than the shortest in its direction lies closer too, and isn't counted either. The list leaves out further states, from +82 up.", "The Co ions lie on a symmetry axis with their d level partly filled, and no run started from a Jahn–Teller distortion that alternates from ion to ion. So OFR2 could have missed a gap that needs such a distortion, or an order of the orbitals or charges.", "Band gap (OFR2): none, so it is a metal. The density of states at the Fermi level, averaged over about 0.1 eV, is 0.34 per eV per atom. Its spin polarisation is 100%, in favour of the majority spin. It is a half-metal: the minority spin has a gap of 1.46 eV, with the Fermi level 1.35 eV above the gap's lower edge."]}, "run_times": {"this_calculation": ["VASP, OFR2 single point, 4 runs (12 atoms, light settings): from 2.0 min (32 k-points, spin-polarised) to 4.1 min (128 k-points, spin-polarised) on 4 vCPUs, summing to 11 min.", "VASP, OFR2 single point, 13 runs (spin-polarised): from 1.7 min (12 atoms, 128 k-points, light settings) to 18 min (48 atoms, 32 k-points, light settings) on 16 vCPUs, summing to 1.8 h.", "The learned potential PET-OMat, finite-difference Hessian to precondition DFT's relaxation, 4 runs: from 8 s (12 atoms) to 12 s (24 atoms) on 4 vCPUs (AMD EPYC), summing to 40 s.", "VASP, OFR2 relaxation (12 atoms, 128 k-points, spin-polarised, 3 steps): 4.8 min on 16 vCPUs (AMD EPYC).", "VASP, OFR2 relaxation, 3 runs (spin-polarised): from 9.2 min (12 atoms, 128 k-points, 7 steps) to 23 min (24 atoms, 144 k-points, 3 steps) on 32 vCPUs (AMD EPYC), summing to 56 min.", "VASP, OFR2 single point with band energies (12 atoms, 250 k-points, bands at 78 k-points, spin-polarised): 6.8 min on 16 vCPUs (AMD EPYC).", "Together these used 63 vCPU-hours."]}}